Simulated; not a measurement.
{"formula": "Pr2SiO4(CN2)", "space_group": "P-1", "property": "band gap under pressure", "method": {"name": "r²SCAN, from cells of slightly less and more volume with the shape and atoms relaxed, at 0 K", "program": "our DFT code", "known_error": "In our tests of r²SCAN on nine mostly stiff crystals without moments, the gap's dE/d ln V was on average 1.0 eV from the measured one and its dE/dP 7 meV per GPa, though a soft crystal's error per GPa can be many times that; none of those tests used our PAW files with 4f in the core."}, "notes": ["The remaining notes are on the crystal's structure and ground state.", "Pr is calculated as trivalent, with its 4f electrons held in the core, so their moment and levels are left out. Its PAW file is pslibrary's, regenerated with an added f projector that was set by agreement with VASP.", "Pr's filled 4f level can really lie above the anions' bands, and narrow the gap greatly.", "The gap in r²SCAN is usually too narrow, unless a real 4f level lies inside it."], "caution": "Some of these results are doubtful; see the notes after them.", "values": {"gap_slope_with_pressure_meV_per_GPa": null, "gap_slope_with_log_volume_eV": null, "least_direct_gap_slope_with_log_volume_eV": null, "hydrostatic_bulk_modulus_GPa": 87.5}, "structure": {"cell": {"a": 6.485, "b": 6.746, "c": 6.784, "alpha": 86.23, "beta": 72.9, "gamma": 74.18}, "sites": [["Pr", "2i", 0.0455, 0.1786, 0.2149], ["Pr", "2i", 0.4362, 0.2637, 0.6696], ["Si", "2i", 0.457, 0.7988, 0.8126], ["C", "2i", 0.0637, 0.6786, 0.3052], ["O", "2i", 0.2252, 0.9836, 0.8852], ["O", "2i", 0.3632, 0.1111, 0.372], ["O", "2i", 0.3866, 0.6333, 0.697], ["O", "2i", 0.4116, 0.2728, 0.0182], ["N", "2i", 0.0217, 0.4334, 0.76], ["N", "2i", 0.1407, 0.7979, 0.3735]], "relaxed_in": "r²SCAN", "starting_structure": "a calculated one from the Materials Project"}, "ground_state": {"method": "r²SCAN", "program": "our DFT code", "energy_above_hull_meV_per_atom": 0, "band_gap_eV": 4.26, "magnetic_order_without_4f_moments": "none"}, "notes_on_the_results": {"notes": ["With 2% less and more volume (steps of 0.02 in ln V), and the shape and atoms relaxed, the pressure changes by +1.74 and −1.76 GPa, which is a bulk modulus of 87.5 GPa. Each 1% of volume changes a by 0.24%, b by 0.37% and c by 0.32%, and the angles too.", "The r²SCAN gap changes by +28 meV when squeezed and by −20 meV when stretched. Those make no single slope. The squeezed side alone gives a dE/d ln V of −1.38 eV and the stretched side −0.98, and neither counts as a result.", "The least direct gap changes by +33 meV when squeezed and by −23 meV when stretched. Those make no single slope. The squeezed side alone gives a dE/d ln V of −1.66 eV and the stretched side −1.16, and neither counts as a result."]}, "run_times": {"this_property": ["Our DFT code, r²SCAN relaxation in a fixed cell, 11 runs (20 atoms, 150 k-points): from 22 s (5 steps) to 51 s (6 steps) on 16 vCPUs (AMD EPYC), summing to 6.2 min.", "Our DFT code, r²SCAN single point with band energies, 3 runs (20 atoms, 36 k-points): from 8 s (bands at 71 k-points) to 11 s (bands at 85 k-points) on 16 vCPUs (AMD EPYC), summing to 29 s.", "Together these used 1.8 vCPU-hours."]}}